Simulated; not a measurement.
{"formula": "KNbWO6", "space_group": "Ima2", "property": "effective masses", "method": {"name": "r²SCAN without spin–orbit coupling or phonons, as the bare bands' conductivity masses, averaged over each edge's carriers at 300 K", "program": "The DFT code and BoltzTraP2 26.3.1"}, "notes": ["A carrier's mass is the harmonic mean over directions.", "The distance to the next band is the least at one k-point, among the states within 0.1 eV of the edge.", "Spin–orbit coupling on its heavy atoms can change the masses markedly.", "Coordinates of k are in the reciprocal axes of the conventional cell.", "The remaining notes are on the crystal's structure and ground state.", "In a wide-gap oxide of Ti, V, Nb, Ta, Mo or W, the gap in r²SCAN is typically 0 to 15% below the measured edge of absorption, by our tests.", "With spin–orbit coupling a gap in r²SCAN is usually too narrow, so it needn't be nearer the real one than the gap without."], "caution": "Some of these results are doubtful; see the notes after them.", "structure": {"cell": {"a": 7.332, "b": 10.204, "c": 7.603}, "sites": [["K", "4b", 0.25, 0.1635, 0], ["Nb", "4a", 0, 0, 0.3838], ["W", "4b", 0.25, 0.7521, 0.6549], ["O", "4b", 0.25, 0.067, 0.3584], ["O", "4b", 0.25, 0.6815, 0.369], ["O", "8c", 0.0676, 0.6295, 0.6822], ["O", "8c", 0.0697, 0.63, 0.0498]], "relaxed_in": "r²SCAN", "starting_structure": "a calculated one from the Materials Project"}, "values": {"electron_mass_mₑ": 4.7, "electron_masses_by_direction_mₑ": {"along c": 3.2, "along b": 4.7, "along a": 9.2}, "electron_density_of_states_mass_mₑ": 8.0, "effective_density_of_conduction_states_at_300_K_per_cm3": 5.6e+20, "conduction_bottom_at": "zone-boundary point k = (0, 1, 0)", "distance_to_the_next_conduction_band_eV": 0.02, "hole_mass_mₑ": 3.8, "hole_masses_by_direction_mₑ": {"along a": 1.8, "along b": 6.4, "along c": 14}, "hole_density_of_states_mass_mₑ": 15, "effective_density_of_valence_states_at_300_K_per_cm3": 1.4e+21, "valence_top_at": "zone-boundary point k = (0.5, 0.5, 0)", "distance_to_the_next_valence_band_eV": 0.0}, "ground_state": {"method": "r²SCAN", "program": "dft", "energy_above_hull_meV_per_atom": 0, "magnetic_order": "none"}, "notes_on_the_results": {"notes": ["The conduction band comes within 0.02 eV of its bottom at a point near k = (0.67, 0, 0) too.", "The valence band comes within 0.02 eV of its top at a point near k = (0.67, 0, 0) too.", "HSE06 puts a band edge in another valley, so the masses may differ from these.", "The remaining notes are on the crystal's structure and ground state.", "The crystal's relaxation moved far from the starting structure."], "on_the_method": {"known_error": "We have no test on bands as narrow as its electrons' and holes', whose masses depend strongly on the functional, and whose real carriers often hop as small polarons."}}, "run_times": {"this_property": ["r²SCAN single point with band energies, 6 runs (18 atoms, 45 k-points): from 15 s (bands at 38 k-points) to 50 s (bands at 238 k-points) on 16 vCPUs (Intel Xeon), summing to 3.5 min.", "r²SCAN single point with band energies (18 atoms, 45 k-points, bands at 1 k-point): 19 s on 4 vCPUs (Intel Xeon).", "BoltzTraP2, band interpolation and Boltzmann transport (18 atoms, 11 bands, 584 irreducible k-points): 22 s on 4 vCPUs (AMD EPYC).", "Together these used 58 vCPU-minutes."]}}